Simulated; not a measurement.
{"material": "A free film of α-PbO₂-type (Pbcn) TiO2 with (100) faces, 2 layers of cations thick, at its crystal's own lattice, bare", "series": ["A free film of α-PbO₂-type (Pbcn) TiO2 with (100) faces, at its crystal's own lattice, bare. What changes is the thickness.", "A free film of a compound in the phase α-PbO₂-type (Pbcn) with (100) faces, 2 layers of cations thick, at its crystal's own lattice, bare. What changes is the compound."], "method": "Plane-wave PAW DFT in VASP 6.6.1, with static nuclei and a 600 eV cutoff, on a neutral periodic film of Ti4O8 with 14 Å of vacuum and a dipole correction. It was cut from the crystal's r²SCAN+rVV10 structure (indexed on a cell of 4.535, 5.497 and 4.885 Å at 90.0°, 90.0° and 90.0°), with a face of 4.885 × 5.497 Å at 90.0°. Energies are on a 2×2 k-mesh that is shifted off Γ. Levels are on a 4×2 one with Γ, which can miss a band's edge, and so are HSE06's energies, as differences from r²SCAN+rVV10's. One-shot HSE06 is HSE06's energy and levels on r²SCAN+rVV10's orbitals, without self-consistency. There is no vibrational energy, substrate or electrode. The learned potential PET-MAD, with an electrostatic term of ours, relaxed 178 arrangements of a face on 1 cut between the layers of cations, with the inside held, and then 16 whole films. With its steps, r²SCAN+rVV10 relaxed 2 structures, and this is the lowest. The others ended +0.00 eV from it. One that only DFT keeps may have little or no barrier against leaving its phase. No larger cell was searched, and no other phase unless the film fell into it. Every atom was free, with no symmetry. The other functionals' values are single points on that structure and on its crystal's. By our own marks, a film keeps its phase if at most a twentieth of its middle layers' bonds break, as few are new, and as vectors they lie within 0.35 Å of the crystal's on average. A bond that moves by over 1.2 Å counts as broken.", "known_errors": ["r²SCAN+rVV10's bare surface energies, as means over Wulff shapes, against 17 measured on oxides, nearly all by calorimetry on powders: 28% off on average (our mark is 25%), and 7 are too large in size; the changes between them are 79% off (mark 50%), and 37 of 49 go the right way. This missed our marks. The measurements disagree too: monoclinic ZrO2 has 3.45 J/m² by its heat of solution (Radha et al., 2009), and 1.93 by that of adsorbing water (Drazin and Castro, 2015).", "r²SCAN+rVV10's shifts of the outer atoms, against 18 from diffraction on TiO2, Al2O3, MgO and ZnO: 64% off on average (our mark is 40%), and 12 are too large in size; 16 of 18 have the right sign. This missed our marks.", "The crystals' ionisation energies in HSE06, one-shot or self-consistent, against 9 from photoemission on oxides and GaN: 7% off on average (our mark is 10%), and 3 are too large in size; the changes between them are 71% off (mark 50%), and 24 of 27 go the right way. This missed our marks.", "A search with twice the effort, from another seed, found a lower form, by over 0.02 J/m², in 0 of 40 bare films that keep their phase. The largest gain was 0.00 J/m², or 0% of their mean surface energy.", "The records give the forms so found, but a film with no such start may have missed as much.", "In PBEsol, Quantum ESPRESSO's energies for each area differ from VASP's by 1.1% on average, in 82 of our bare films.", "On average over the 83 of our bare TiO2 films that had both, one-shot HSE06 differs from self-consistent HSE06 by 1.2% in the energy for each area, -0.04 eV (-0.4%) in the ionisation energy and +0.40 eV (+10.1%) in the gap.", "All these functionals put the anatase, brookite and α-PbO₂-type crystals under rutile, but calorimetry has the first two 27 and 7 meV per cation over it (Ranade et al., 2002), so comparisons of TiO2's phases are biased against rutile."], "doubts": ["Some of these results are doubtful; see the notes after them."], "thickness_at_the_crystal's_density_nm": 0.45, "r²SCAN+rVV10_phase": "Of the 12 bonds that its middle has as cut, it has broken 0, and it has made 0 new. As vectors they lie 0.40 Å from the crystal's. The coordination there is 4.5. So it narrowly fails our marks, and is counted as having left its phase, though it may only be a distorted form of that.", "energies": {"about": "The film's energy over that of its crystal, for the area of its two faces, so it's their mean.", "excess_energy_J_per_m2": {"r²SCAN+rVV10": 1.592, "r²SCAN": 1.367, "PBEsol": 1.198, "LDA": 1.415, "one-shot HSE06": 1.168, "HSE06": 1.176, "spread_as_percent_of_the_main_value": 27}, "the_compound's_usual_phase": "rutile (P4₂/mnm)", "the_film's_energy_over_that_phase's_crystal_meV_per_cation": {"r²SCAN+rVV10": 1307.5, "r²SCAN": 1126.6, "PBEsol": 981.3, "LDA": 1157.5, "one-shot HSE06": 970.3, "HSE06": 979.0}, "its_own_crystal's_part_of_that_meV_per_cation": {"r²SCAN+rVV10": -26.6, "r²SCAN": -19.5, "PBEsol": -23.0, "LDA": -28.2, "one-shot HSE06": -8.7, "HSE06": -6.7}}, "r²SCAN+rVV10_stress": {"about": "The film's stress beyond its crystal's, as the mean of its two faces. It's positive where a face would shrink, and x is along the cell's first axis.", "excess_stress_N_per_m": {"xx": -5.59, "yy": -1.81, "xy": 0.0}}, "levels_eV": {"the_top's_vacuum_over_the_bottom's": {"r²SCAN+rVV10": 0.0, "r²SCAN": 0.0, "PBEsol": 0.0, "LDA": 0.0, "HSE06": 0.0}, "about_the_edges": "Against the vacuum beside each face. The film's own edges are its last filled and first empty levels, wherever in the film they lie.", "the_film's_own_edges": {"r²SCAN+rVV10": {"top": {"ionisation_energy": 8.23, "electron_affinity": 4.67}, "bottom": {"ionisation_energy": 8.23, "electron_affinity": 4.67}, "gap": 3.56}, "one-shot HSE06": {"top": {"ionisation_energy": 8.93, "electron_affinity": 3.8}, "bottom": {"ionisation_energy": 8.92, "electron_affinity": 3.8}, "gap": 5.13}, "HSE06": {"top": {"ionisation_energy": 9.0, "electron_affinity": 4.23}, "bottom": {"ionisation_energy": 8.99, "electron_affinity": 4.23}, "gap": 4.77}}}, "r²SCAN+rVV10_structure": {"about": "Coordinations are Hoppe's effective ones, with their weighted bond lengths. An anion's charge is Bader's, with its hydrogens'. A face's anions are those down to 1.2 Å under its outer layer of cations.", "space_group_within_0.05_A": "Pca2_1", "its_cut_leaves_two_like_faces": true, "the_crystal": {"coordination": 5.6, "bond_A": 1.941, "bader_charge_e": 2.35, "anions": ["8 O on 3 cations at 1.97 Å, -1.18 e"]}, "layers_of_cations_from_the_top": {"coordination": [4.5, 4.5], "bond_A": [1.854, 1.854], "bader_charge_e": [2.24, 2.24]}, "spacings_between_them_A": [2.173], "their_changes_from_the_crystal's_percent": [-4.1], "each_face's_anions_and_any_foreign_ones_inside": {"top": ["2 O on 2 cations at 1.81 Å, -1.04 e", "2 O on 3 cations at 1.95 Å, -1.20 e"], "bottom": ["2 O on 2 cations at 1.81 Å, -1.04 e", "2 O on 3 cations at 1.95 Å, -1.20 e"]}, "cell_A": [[4.885, 0.0, 0.0], [0.0, 5.497, 0.0], [0.0, 0.0, 18.3]], "fractional_positions": {"O": "0.0733 0.5892 0.6177; 0.5733 0.4104 0.6177; 0.4268 0.1157 0.5015; 0.9268 0.8840 0.5015; 0.4269 0.6157 0.4985; 0.9269 0.3840 0.4985; 0.5732 0.9103 0.3823; 0.0732 0.0892 0.3823", "Ti": "0.2857 0.3880 0.5594; 0.7857 0.6116 0.5594; 0.2856 0.8879 0.4406; 0.7856 0.1116 0.4406"}}, "notes_on_the_results": {"doubts": ["This film narrowly fails our marks, and is counted as having left its phase, though it may only be a distorted form of that. So its energy for each area may not be that phase's surface energy. "]}, "run_times": ["a crystal's r²SCAN+rVV10 relaxation in VASP, with steps from PET-MAD, 2 runs (12 to 24 atoms): 394 to 976 s each on 16 vCPUs (AMD EPYC, Intel Xeon).", "a search of the faces with the learned potential PET-MAD, 2 runs (12 atoms): 66 to 131 s each on 16 vCPUs (AMD EPYC, Intel Xeon).", "a film's r²SCAN+rVV10 relaxation in VASP, with steps from PET-MAD, 2 runs (12 atoms): 186 to 380 s each on 8 vCPUs (AMD EPYC).", "a film's single points in VASP, in r²SCAN+rVV10, r²SCAN, PBEsol and the LDA, with Bader's charges by critic2 (12 atoms): 360 s on 8 vCPUs (Intel Xeon).", "a film's one-shot HSE06 single point in VASP, after one in r²SCAN+rVV10 (12 atoms): 116 s on 16 vCPUs (AMD EPYC).", "a film's HSE06 single point in VASP, after one in r²SCAN+rVV10 (12 atoms): 718 s on 16 vCPUs (AMD EPYC).", "a crystal's single points in VASP, in r²SCAN+rVV10, r²SCAN, PBEsol and the LDA, with Bader's charges by critic2, 2 runs (6 to 12 atoms): 170 to 208 s each on 8 vCPUs (AMD EPYC).", "a crystal's one-shot HSE06 single point in VASP, after one in r²SCAN+rVV10, 2 runs (6 to 12 atoms): 259 to 351 s each on 8 vCPUs (AMD EPYC).", "a crystal's HSE06 single point in VASP, after one in r²SCAN+rVV10, 3 runs (6 to 12 atoms): 2,179 to 2,977 s each on 32 vCPUs (AMD EPYC, Intel Xeon).", "a crystal's single points in VASP, in r²SCAN+rVV10, r²SCAN, PBEsol and the LDA, with Bader's charges by critic2 (12 atoms): 270 s on 16 vCPUs (AMD EPYC).", "a crystal's one-shot HSE06 single point in VASP, after one in r²SCAN+rVV10 (12 atoms): 201 s on 16 vCPUs (Intel Xeon).", "a crystal's r²SCAN+rVV10 relaxation in VASP, with steps from PET-MAD, 2 runs (6 atoms): 218 to 370 s each on 8 vCPUs (AMD EPYC, Intel Xeon)."]}